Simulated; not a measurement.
{"case": "Co in place of Ni at the interface of NiGe(101) on Ge(111)", "method": "The results below are calculated by density functional theory, and not measured. Each follows the name of its functional. The learned potential PET-MAD relaxed 199 starting structures. From its lowest, r²SCAN in our DFT code (PAW, 500 eV, Gaussian smearing of 0.1 eV) relaxed 20 to 0.02 eV/Å on a shifted 3×3 k-mesh, and gave the listed sites' values on 6×5. The slab has a dipole correction. Its two ends are held, at the distance that PET-MAD's relaxation or else the clean cell gave, unless r²SCAN's stress across it was over 0.3 GPa and so reset that. HSE06, also in our DFT code, ran on the whole cell at r²SCAN's structures. Its value is its difference from r²SCAN on 2×2, added to r²SCAN's. Taking that on 2×2 with another shift instead moves the energies and shifts that are given by up to 0.01 eV. Band edges are the bulk crystal's in the same functional, placed in the cell by the potential at its atoms. For the lower density, only each region's lowest site, and any undistorted rival of a distorted one, were relaxed again by r²SCAN in a wider cell, with spin where they had it and values on 3×3. The meshes leave a change of under about 0.03 eV between the densities unresolved. A site has spin only where a moment is given. Nothing has spin–orbit coupling.", "check_against_measurements": "This method failed its check against measurements: r²SCAN missed 14 segregation and partition energies at silicides and germanides by 0.46 eV (root mean square), against 0.28 eV for guessing zero, though nearly all of those rest on one study each and about half weren't at equilibrium. Its shifts at the lowest site missed 22 measured changes in the effective barrier, mostly at unknown densities of dopant, by 0.26 eV, against 0.29 eV for guessing no change, and had the right sign for only 11 of the 15 that were 0.1 eV or more. No measurement tested the segregation energy from the semiconductor's interior, which site is lowest, the barriers themselves, or any value in HSE06 or at the lower density.", "numerical_checks": "In 24 cases at contacts, r²SCAN single points in VASP came within 0.08 eV of our DFT code's for one segregation energy each and any shift, and a finer k-mesh moved those by up to 0.04 eV. A longer search found no lower site for that energy but for a form of Se in Si that only a dense sheet can take. A slab thinner by a fifth moved four dopants' energies at one contact by up to 0.07 eV from the semiconductor's interior and 0.13 eV from the metal's.", "limits": "This is one ordered interface at 0 K, with one dopant atom in each cell. It has no steps, dislocations, vacancies, clusters or second phases, which can dominate a real sample, and nothing tests whether so much of the dopant would dissolve.", "interface": "Calculated figures here are r²SCAN's, unless another method is named. NiGe (MnP type, space group Pnma, with a = 5.31, b = 3.45 and c = 5.80 Å before straining) is laid with its (101) face on Ge(111), and its [1 0 −1] direction along the semiconductor's [1 0 −1]. The semiconductor has r²SCAN's own lattice, and the contact is strained to fit it, by +2.0% along that direction and +0.7% across it. That leaves it under a mean tension of 2.8 GPa, which a relaxed film lacks. That stress lowers a dopant's energy inside the contact by about 0.09 eV for each 5 Å³ that it adds, and does the opposite for one that shrinks the crystal. This orientation was picked because it fits a small cell, and needn't be the one in which a real film grows. The Ge ends in a plane of 4 Ge. The next plane has 4 Ge, and the one over it 4 Ni and 2 Ge. At the interface, 3 Ge lie off the contact's own sites, and are counted with it. The bonds from the semiconductor to the contact, up to 1.2 times the sum of the covalent radii, are 4 Ge–Ge of 2.43 to 2.53 Å. The slab has 30 Å of the semiconductor under 16 Å of the contact. The contact's far face is held on the strained crystal's sites, and is bare. Hydrogen closes every bond of the semiconductor's far face. The learned potential PET-MAD searched over where each crystal ends and how the two lie, with single atoms of Ni and Ge added or removed, and r²SCAN relaxed 10 of its lowest structures. The lowest of those was taken. Short anneals with that potential then found no lower arrangement of the same atoms, and in r²SCAN another is only 0.17 eV higher. The search may have missed a lower structure, and kept only abrupt ones, so any mixing or further reaction of the two crystals is left out. The structure wasn't compared with a measured one.", "definitions": "The segregation energy is that of the cell with Co on the lowest site found at the interface, less that with it on the lowest found in one side's interior, both in place of Ni. It is negative where the dopant prefers the interface, which reaches from about 3.3 Å under the boundary to 3.7 Å over it. The boundary is the height at which Ge, below, meets NiGe. The energies in sites count from that lowest site at the interface. Every cell is neutral and has one dopant, so in an interior too the dopants form a sheet. Its carriers can pass to the other side, 1 to 2 nm away, so that reference isn't a bulk crystal's at a set Fermi level. The shift is the doped cell's barrier for electrons less the clean cell's, from the electrostatic potential at the deep atoms of each side, so that it includes any band bending in the first 1 to 2 nm. The barrier for holes changes by as much the other way. A barrier lies between the Fermi level and a band edge of bulk Ge, and is negative where the Fermi level is in that band. Co was also tried in place of Ge or as an interstitial, with DFT only where the potential put that near the lowest. Sites that replace different atoms are compared at the chemical potentials that the crystals Ge and NiGe set.", "warnings": ["HSE06 had a coarse k-mesh here, on which other contacts' shifts were up to about 0.1 eV off."], "dopant_density_in_1e14_per_cm2": 1.79, "segregation_energy_eV": {"from the interior of NiGe": {"r2SCAN": -0.16, "HSE06": -0.18}}, "electron_barrier_shift_eV": {"r2SCAN": 0.01, "HSE06": 0.03}, "lowest_site_at_the_interface": {"relaxed_in": "r2SCAN", "place": "the second atomic layer of NiGe", "sort": "in place of Ni", "height_over_the_boundary_A": 2.6, "neighbours": "7 Ge at 2.33 to 2.51 Å and 1 Ni at 2.76 Å", "replaces_atom": 101}, "barriers_eV": {"r2SCAN": {"clean": {"for electrons": 0.25, "for holes": 0.11}, "doped": {"for electrons": 0.26, "for holes": 0.1}}, "HSE06": {"clean": {"for electrons": 0.46, "for holes": 0.29}, "doped": {"for electrons": 0.49, "for holes": 0.26}}}, "at_a_lower_density_in_r2SCAN": {"dopant_density_in_1e14_per_cm2": 0.9, "segregation_energy_eV": {"from the interior of NiGe": -0.14}, "electron_barrier_shift_eV": 0.01, "neighbours_at_the_interface": "7 Ge at 2.33 to 2.52 Å and 1 Ni at 2.76 Å"}, "over_all_sorts_of_site_in_r2SCAN": {"lowest_sort": {"at the interface": "in place of Ni", "inside Ge": "in place of Ge", "inside NiGe": "in place of Ni"}, "segregation_energy_eV": {"from the interior of Ge": -2.01, "from the interior of NiGe": -0.16}, "electron_barrier_shift_eV": 0.01}, "sites": [{"relaxed_in": "r2SCAN", "place": "the interior of Ge", "sort": "in place of Ge", "height_over_the_boundary_A": -15.1, "neighbours": "4 Ge at 2.32 Å", "replaces_atom": 33, "moment_muB": {"r2SCAN": 1.1}, "counts_as_the_interface": false, "energy_eV": {"r2SCAN": 2.01}, "raises_the_upper_ends_levels_against_the_lowers_by_eV": {"r2SCAN": -0.17}}, {"relaxed_in": "r2SCAN", "place": "the second atomic layer of NiGe", "sort": "in place of Ni", "height_over_the_boundary_A": 2.5, "neighbours": "7 Ge at 2.34 to 2.52 Å and 1 Ni at 2.78 Å", "replaces_atom": 89, "counts_as_the_interface": true, "energy_eV": {"r2SCAN": 0.01, "HSE06": 0.02}, "electron_barrier_shift_eV": {"r2SCAN": 0.02, "HSE06": 0.04}}, {"relaxed_in": "r2SCAN", "place": "the second atomic layer of NiGe", "sort": "in place of Ni", "height_over_the_boundary_A": 2.6, "neighbours": "7 Ge at 2.33 to 2.51 Å and 1 Ni at 2.76 Å", "replaces_atom": 101, "counts_as_the_interface": true, "energy_eV": {"r2SCAN": 0.0, "HSE06": 0.0}, "electron_barrier_shift_eV": {"r2SCAN": 0.01, "HSE06": 0.03}}, {"relaxed_in": "r2SCAN", "place": "the second atomic layer of NiGe", "sort": "in place of Ni", "height_over_the_boundary_A": 2.7, "neighbours": "7 Ge at 2.39 to 2.70 Å and 1 Ni at 2.73 Å", "replaces_atom": 88, "counts_as_the_interface": true, "energy_eV": {"r2SCAN": 0.37}, "electron_barrier_shift_eV": {"r2SCAN": 0.02}}, {"relaxed_in": "r2SCAN", "place": "the second atomic layer of NiGe", "sort": "in place of Ni", "height_over_the_boundary_A": 2.9, "neighbours": "6 Ge at 2.20 to 2.39 Å and 1 Ni at 2.55 Å", "replaces_atom": 100, "counts_as_the_interface": true, "energy_eV": {"r2SCAN": 0.04}, "electron_barrier_shift_eV": {"r2SCAN": 0.03}}, {"relaxed_in": "r2SCAN", "place": "the interior of NiGe", "sort": "in place of Ni", "height_over_the_boundary_A": 8.9, "neighbours": "6 Ge at 2.29 to 2.45 Å and 2 Ni at 2.70 to 2.74 Å", "replaces_atom": 113, "counts_as_the_interface": false, "energy_eV": {"r2SCAN": 0.16, "HSE06": 0.18}}], "change_in_an_electrons_potential_energy": {"about": "In r²SCAN, with the dopant on that lowest site: the median over the other atoms in slices of 4 Å, against the deep atoms of Ge.", "height_over_the_boundary_A": [-30, -26, -21, -18, -15, -10, -6, -2, 2, 6, 10, 14, 17], "eV": [0.0, 0.0, 0.0, 0.0, 0.0, 0.0, 0.0, 0.01, 0.02, 0.0, -0.01, -0.02, -0.02]}, "structures": {"about": "Cartesian positions in Å, both relaxed in r²SCAN. The doped one has the lowest site at the interface, and began from PET-MAD's relaxed structure. Atoms count from 1.", "cell": [[0.0, 6.9508, 0.0], [-8.0261, 0.0, 0.0], [0.0, 0.0, 62.732]], "boundary_z": 39.51, "held_atoms": [1, 2, 7, 8, 13, 14, 19, 20, 25, 26, 27, 28, 125, 126, 127, 128, 129, 130, 131, 132, 145, 146, 147, 148, 149, 150, 151, 152], "clean": ["Ge -0.006 2.322 8.041", "Ge -6.026 3.480 8.822", "Ge -6.026 3.482 11.270", "Ge -4.020 4.640 12.090", "Ge -4.020 4.641 14.545", "Ge -2.014 5.799 15.365", "Ge -2.013 5.797 8.042", "Ge -0.006 0.005 8.822", "Ge -0.007 0.007 11.270", "Ge -6.026 1.164 12.090", "Ge -6.027 1.165 14.545", "Ge -4.020 2.323 15.365", "Ge -4.019 2.322 8.041", "Ge -2.013 3.480 8.822", "Ge -2.013 3.482 11.270", "Ge -0.007 4.640 12.090", "Ge -0.007 4.641 14.545", "Ge -6.027 5.799 15.365", "Ge -6.026 5.797 8.043", "Ge -4.019 0.005 8.822", "Ge -4.020 0.007 11.270", "Ge -2.013 1.164 12.090", "Ge -2.014 1.165 14.545", "Ge -0.007 2.323 15.365", "H -0.006 2.323 6.500", "H -2.013 5.798 6.501", "H -4.019 2.323 6.500", "H -6.025 5.798 6.502", "Ge -2.014 5.800 17.823", "Ge -0.008 0.007 18.643", "Ge -0.009 0.008 21.101", "Ge -6.028 1.166 21.921", "Ge -6.029 1.167 24.379", "Ge -4.024 2.325 25.202", "Ge -4.026 2.326 27.661", "Ge -2.019 3.484 28.479", "Ge -2.022 3.485 30.938", "Ge -0.024 4.648 31.765", "Ge -0.035 4.649 34.227", "Ge -6.049 5.809 35.017", "Ge -4.021 2.324 17.822", "Ge -2.015 3.482 18.642", "Ge -2.015 3.483 21.100", "Ge -0.008 4.640 21.918", "Ge -0.008 4.641 24.375", "Ge -6.029 5.799 25.196", "Ge -6.030 5.801 27.653", "Ge -4.020 6.952 28.466", "Ge -4.017 6.949 30.920", "Ge -2.023 1.163 31.747", "Ge -2.025 1.165 34.204", "Ge -8.017 2.300 34.956", "Ge -6.027 5.800 17.823", "Ge -4.021 0.007 18.643", "Ge -4.021 0.008 21.102", "Ge -2.015 1.166 21.922", "Ge -2.016 1.168 24.381", "Ge -0.009 2.325 25.202", "Ge -0.009 2.327 27.662", "Ge -6.031 3.489 28.486", "Ge -6.033 3.493 30.948", "Ge -4.021 4.641 31.777", "Ge -4.027 4.644 34.248", "Ge -2.035 5.823 35.089", "Ge -0.008 2.324 17.822", "Ge -6.027 3.482 18.642", "Ge -6.027 3.483 21.099", "Ge -4.021 4.640 21.920", "Ge -4.022 4.642 24.378", "Ge -2.013 5.799 25.195", "Ge -2.012 5.799 27.651", "Ge -0.009 0.008 28.477", "Ge -0.008 0.012 30.936", "Ge -6.013 1.166 31.733", "Ge -6.000 1.164 34.180", "Ge -4.014 2.322 35.071", "Ge -6.078 5.811 37.467", "Ge -4.112 6.954 38.382", "Ge -7.964 0.063 40.927", "Ge -7.977 2.307 37.386", "Ge -6.030 3.505 38.293", "Ge -6.641 3.555 40.667", "Ge -2.027 5.845 37.581", "Ge -8.029 0.047 38.395", "Ge -4.671 0.061 40.806", "Ge -4.017 2.326 37.555", "Ge -1.082 3.547 40.487", "Ni -2.275 0.048 42.205", "Ni -6.304 1.597 42.041", "Ni -5.006 1.842 44.483", "Ni -0.967 0.069 44.593", "Ge -3.334 0.061 44.388", "Ge -0.701 1.762 42.848", "Ge -3.906 1.905 42.314", "Ge -6.565 0.069 43.839", "Ni -6.703 0.063 46.106", "Ni -2.711 1.747 46.065", "Ge -5.125 1.802 46.818", "Ge -0.359 1.810 46.152", "Ni -2.264 3.545 42.375", "Ni -6.302 5.488 42.055", "Ni -5.013 5.233 44.486", "Ni -0.892 3.533 44.528", "Ge -3.278 3.539 44.563", "Ge -0.687 5.313 42.870", "Ge -3.919 5.167 42.320", "Ge -6.562 3.535 43.627", "Ni -6.707 3.538 46.000", "Ni -2.712 5.328 46.067", "Ge -5.127 5.274 46.819", "Ge -0.361 5.267 46.146", "Ge -1.939 3.469 38.216", "Ni -1.386 1.806 48.410", "Ni -5.403 0.063 48.461", "Ge -7.751 0.062 48.330", "Ge -2.991 0.062 47.696", "Ni -3.100 0.062 49.995", "Ni -7.123 1.804 49.917", "Ni -5.828 1.801 52.296", "Ni -1.772 0.061 52.331", "Ge -4.134 0.062 52.246", "Ge -1.509 1.803 50.728", "Ge -4.775 1.804 50.064", "Ge -7.402 0.062 51.544", "Ni -7.453 0.061 53.860", "Ni -3.458 1.799 53.819", "Ni -2.141 1.799 56.191", "Ni -6.135 0.061 56.232", "Ge -0.462 0.061 56.109", "Ge -5.868 1.799 54.613", "Ge -1.105 1.799 53.941", "Ge -3.726 0.061 55.438", "Ni -1.385 5.270 48.410", "Ni -5.388 3.538 48.443", "Ge -7.731 3.538 48.306", "Ge -2.971 3.538 47.657", "Ni -3.096 3.537 49.983", "Ni -7.122 5.270 49.917", "Ni -5.828 5.273 52.295", "Ni -1.773 3.537 52.336", "Ge -4.132 3.537 52.239", "Ge -1.509 5.271 50.727", "Ge -4.775 5.271 50.064", "Ge -7.409 3.537 51.545", "Ni -7.453 3.537 53.860", "Ni -3.458 5.274 53.819", "Ni -2.141 5.274 56.191", "Ni -6.135 3.537 56.232", "Ge -0.462 3.537 56.109", "Ge -5.868 5.274 54.613", "Ge -1.105 5.274 53.941", "Ge -3.726 3.537 55.438"], "doped": ["Ge -0.006 2.322 8.063", "Ge -6.026 3.480 8.844", "Ge -6.027 3.482 11.291", "Ge -4.021 4.639 12.110", "Ge -4.022 4.640 14.565", "Ge -2.016 5.797 15.384", "Ge -2.013 5.797 8.064", "Ge -0.006 0.005 8.844", "Ge -0.008 0.007 11.291", "Ge -6.027 1.164 12.110", "Ge -6.029 1.165 14.565", "Ge -4.023 2.322 15.384", "Ge -4.019 2.322 8.063", "Ge -2.012 3.480 8.844", "Ge -2.014 3.482 11.291", "Ge -0.008 4.639 12.110", "Ge -0.009 4.640 14.565", "Ge -6.029 5.798 15.385", "Ge -6.026 5.797 8.065", "Ge -4.019 0.005 8.844", "Ge -4.021 0.007 11.291", "Ge -2.014 1.164 12.110", "Ge -2.016 1.165 14.565", "Ge -0.010 2.322 15.384", "H -0.006 2.323 6.522", "H -2.013 5.798 6.523", "H -4.019 2.323 6.522", "H -6.025 5.798 6.524", "Ge -2.018 5.798 17.841", "Ge -0.011 0.005 18.661", "Ge -0.013 0.006 21.118", "Ge -6.033 1.164 21.937", "Ge -6.035 1.164 24.395", "Ge -4.029 2.322 25.217", "Ge -4.032 2.322 27.676", "Ge -2.025 3.479 28.492", "Ge -2.029 3.479 30.950", "Ge -0.032 4.643 31.778", "Ge -0.044 4.644 34.239", "Ge -6.057 5.802 35.023", "Ge -4.024 2.322 17.840", "Ge -2.018 3.480 18.660", "Ge -2.019 3.481 21.117", "Ge -0.012 4.638 21.935", "Ge -0.014 4.638 24.391", "Ge -6.035 5.797 25.211", "Ge -6.037 5.797 27.668", "Ge -4.026 6.949 28.481", "Ge -4.025 6.944 30.934", "Ge -2.031 1.158 31.761", "Ge -2.034 1.160 34.218", "Ge -8.027 2.295 34.970", "Ge -6.031 5.798 17.841", "Ge -4.024 0.005 18.661", "Ge -4.026 0.006 21.119", "Ge -2.020 1.164 21.939", "Ge -2.021 1.165 24.397", "Ge -0.014 2.322 25.217", "Ge -0.016 2.324 27.676", "Ge -6.037 3.485 28.499", "Ge -6.040 3.489 30.960", "Ge -4.028 4.636 31.789", "Ge -4.035 4.637 34.258", "Ge -2.045 5.818 35.102", "Ge -0.011 2.323 17.841", "Ge -6.030 3.480 18.660", "Ge -6.032 3.481 21.116", "Ge -4.026 4.638 21.937", "Ge -4.027 4.639 24.395", "Ge -2.019 5.796 25.210", "Ge -2.019 5.795 27.666", "Ge -0.015 0.004 28.492", "Ge -0.016 0.007 30.950", "Ge -6.021 1.161 31.745", "Ge -6.009 1.160 34.193", "Ge -4.024 2.317 35.083", "Ge -6.084 5.803 37.469", "Ge -4.124 6.949 38.393", "Ge -7.924 0.009 40.915", "Ge -7.986 2.303 37.399", "Ge -6.041 3.500 38.307", "Ge -6.625 3.611 40.689", "Ge -2.038 5.839 37.594", "Ge -8.035 0.041 38.394", "Ge -4.732 0.048 40.806", "Ge -4.030 2.321 37.567", "Ge -1.078 3.570 40.491", "Ni -2.268 -0.021 42.204", "Ni -6.302 1.589 42.031", "Ni -5.002 1.854 44.477", "Ni -0.961 0.085 44.589", "Ge -3.329 0.067 44.385", "Ge -0.706 1.744 42.795", "Ge -3.880 1.882 42.299", "Ge -6.548 0.068 43.844", "Ni -6.699 0.064 46.109", "Ni -2.700 1.751 46.061", "Ge -5.117 1.805 46.814", "Ge -0.349 1.808 46.160", "Ni -2.258 3.558 42.381", "Co -6.288 5.518 42.082", "Ni -4.999 5.236 44.505", "Ni -0.883 3.500 44.525", "Ge -3.268 3.537 44.562", "Ge -0.631 5.298 42.892", "Ge -3.955 5.140 42.318", "Ge -6.546 3.558 43.605", "Ni -6.701 3.541 45.989", "Ni -2.717 5.330 46.068", "Ge -5.123 5.274 46.826", "Ge -0.363 5.263 46.128", "Ge -1.952 3.462 38.228", "Ni -1.382 1.807 48.413", "Ni -5.401 0.065 48.463", "Ge -7.748 0.061 48.328", "Ge -2.988 0.065 47.695", "Ni -3.097 0.066 49.996", "Ni -7.121 1.805 49.916", "Ni -5.829 1.800 52.298", "Ni -1.772 0.061 52.331", "Ge -4.133 0.063 52.249", "Ge -1.505 1.804 50.731", "Ge -4.774 1.805 50.067", "Ge -7.402 0.062 51.545", "Ni -7.453 0.061 53.860", "Ni -3.458 1.799 53.819", "Ni -2.141 1.799 56.191", "Ni -6.135 0.061 56.232", "Ge -0.462 0.061 56.109", "Ge -5.868 1.799 54.613", "Ge -1.105 1.799 53.941", "Ge -3.726 0.061 55.438", "Ni -1.378 5.270 48.408", "Ni -5.385 3.538 48.444", "Ge -7.725 3.540 48.301", "Ge -2.969 3.539 47.658", "Ni -3.093 3.537 49.984", "Ni -7.119 5.270 49.919", "Ni -5.827 5.274 52.295", "Ni -1.773 3.539 52.336", "Ge -4.131 3.537 52.240", "Ge -1.506 5.273 50.727", "Ge -4.770 5.273 50.065", "Ge -7.407 3.537 51.547", "Ni -7.453 3.537 53.860", "Ni -3.458 5.274 53.819", "Ni -2.141 5.274 56.191", "Ni -6.135 3.537 56.232", "Ge -0.462 3.537 56.109", "Ge -5.868 5.274 54.613", "Ge -1.105 5.274 53.941", "Ge -3.726 3.537 55.438"]}, "run_times": ["r²SCAN relaxation in our DFT code (152 atoms): 533 s on 16 vCPUs (AMD EPYC).", "search of the dopant's sites with the learned potential PET-MAD (152 atoms): 519 s on 16 vCPUs (Intel Xeon).", "r²SCAN relaxation in our DFT code, 23 runs (152 to 304 atoms): 644 to 1,748 s each on 32 vCPUs (AMD EPYC).", "run in our DFT code that needed a larger machine (152 atoms): 1,210 s on 32 vCPUs (AMD EPYC).", "r²SCAN relaxation in our DFT code (152 atoms): 1,152 s on 60 vCPUs (AMD EPYC).", "r²SCAN single point in our DFT code, 10 runs (2 to 152 atoms): 5 to 219 s each on 16 vCPUs (AMD EPYC).", "r²SCAN single point in our DFT code, 9 runs (152 to 304 atoms): 239 to 429 s each on 32 vCPUs (AMD EPYC).", "r²SCAN single point in our DFT code (152 atoms): 539 s on 60 vCPUs (Intel Xeon).", "HSE06 single point in our DFT code, 8 runs (152 atoms): 239 to 471 s each on 32 vCPUs (AMD EPYC).", "r²SCAN band edges of a bulk crystal in our DFT code, 2 runs (2 atoms): 6 to 7 s each on 16 vCPUs (AMD EPYC).", "HSE06 band edges of a bulk crystal in our DFT code (2 atoms): 9 s on 16 vCPUs (AMD EPYC)."]}